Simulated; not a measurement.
{"formula": "AlSb", "space_group": "F-43m", "property": "the electronic and static permittivities, Born charges and optical vibrations at Γ", "method": {"name": "the dielectric response, starting from the crystal as relaxed in RPBE", "program": "our DFT code", "run_in": "RPBE", "as_run": ["Our DFT code calculated the response to a field and the vibrations at Γ by perturbation theory in RPBE, for the relaxed crystal. The k-mesh may be coarse for the vibrations. It wasn't refined further, since a small error in their forces would change the static permittivity by under 4%."], "by_quantity": ["birefringence: RPBE, of the electrons alone, at long wavelengths; in size", "refractive index: RPBE, of the electrons alone, at long wavelengths"], "in_general": "Perturbation theory gives the electronic permittivity and, except in most magnets, the Born charges. Where it can't take the ground state's functional, another stands in. Harmonic vibrations give the ions' part. Against measurements, r²SCAN's electronic permittivity was typically 5% off (HSE06's 2%), at worst 31% high or 66% low, and the top frequency 3%. Across 120 crystals, r²SCAN's static permittivity was typically 4% off below 20, and 21% above. Our DFT code gives the electrons' response and force constants. A repeat uses VASP. Our own scripts take slopes where runs give only forces or Berry phases, impose symmetry and sum rules, find the modes, and apply Gonze and Lee's formulas.", "caveats": ["In our tests r²SCAN's ε∞ was 7% above measurement in GaAs, but 29% in Cu₂O, whose band edge has d states."]}, "notes": ["Our DFT code calculated the response to a field and the vibrations at Γ by perturbation theory in RPBE, for the relaxed crystal. The k-mesh may be coarse for the vibrations. It wasn't refined further, since a small error in their forces would change the static permittivity by under 4%."], "caution": "Some of these results are doubtful; see the notes after them.", "structure": {"cell": {"a": 6.277}, "sites": [["Al", "4a", 0, 0, 0], ["Sb", "4c", 0.25, 0.25, 0.25]], "relaxed_in": "RPBE", "starting_structure": "a measured one from the Crystallography Open Database"}, "values": {"electronic_permittivity": 11.89, "static_permittivity": 13.3, "refractive_index": 3.448, "birefringence": 0, "lowest_optical_vibration_at_Γ_in_cm⁻¹": 299, "highest_vibration_at_Γ_without_the_longitudinal_shift_in_cm⁻¹": 299, "highest_vibration_at_Γ_with_the_longitudinal_shift_in_cm⁻¹": 316}, "notes_on_the_results": {"notes": ["Electronic permittivity ε∞, with the ions held: 11.89. Well below the gap and above the vibrations, the mean gives a refractive index of 3.448. In RPBE, whose gaps are usually too narrow, the least direct gap is only 1.20 eV, so the index and the figures that follow from it may be too large. In our tests r²SCAN's ε∞ was 7% above measurement in GaAs, but 29% in Cu₂O, whose band edge has d states.", "Born charges in e, as means over directions: Al +1.86, Sb −1.86.", "Static permittivity, with the ions free and the cell held: 13.3. The ions' part comes from the vibration at 299 cm⁻¹, whose kinetic energy is 82% Al and 18% Sb.", "Optical vibrations at Γ, without the longitudinal shift, in cm⁻¹: 299* (×3). Those marked * are infrared-active. With the field that a long polar wave brings, the highest frequency in any direction is 316 cm⁻¹."], "on_the_method": {"caveats": ["In RPBE, whose gaps are usually too narrow, the least direct gap is only 1.20 eV, so the index and the figures that follow from it may be too large."]}}, "run_times": {"this_calculation": ["Our DFT code, RPBE DFPT Γ-point phonons, permittivity and Born charges with their ground state (2 atoms, 7×7×7 k-mesh, 10×10×10 non-uniform k-mesh for the field's response in a reduced basis): 12 s on 4 vCPUs (Intel Xeon)."]}}